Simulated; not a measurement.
{"formula": "Tm3Ni6Ga2", "space_group": "Im-3m", "property": "electron–phonon coupling and superconductivity", "method": {"name": "Harmonic phonons and their coupling to the electrons by linear response in r²SCAN, without spin–orbit coupling, and then the isotropic Eliashberg equations, with an assumed μ* of 0.13, the conventional value (arXiv:cond-mat/9604124), which we take at the phonons' root mean square energy", "program": "our DFT code", "known_error": "In our tests on 39 superconductors it gave 0.3 to 5.5 times the measured transition temperature, and typically 1.3 times, on 20 its λ was typically 1.5 times the value inferred from experiment, and a few metals that hardly superconduct, or don't, got transitions of up to 12 K, but no crystal in those tests has 4f moments."}, "notes": ["The mesh of phonons stands for a supercell 15 Å wide. The electrons' smearing of 0.4 eV, with which the phonons were calculated, can hide a weak charge-density wave. For the sums over the Fermi surface, the phonons and their coupling were interpolated onto a much denser mesh.", "Spin fluctuations are left out, and if they are strong here they would lower the transition, or remove it. The 4f moments of Tm, which would break the pairs and could remove any transition, are left out.", "In our test, V and two compounds of Ni got three to five times their measured transitions, and other crystals that are rich in V, Cr or Ni may too.", "A transition temperature of zero means that none was found down to 0.1 K.", "Our own script gets the gap at 0 K, which is Δ and not 2Δ, from the isotropic transition by Mitrović's fit, the coherence length from that gap, and the penetration depth from λ and the plasma energy, as means over directions for a crystal without defects.", "The remaining notes are on the crystal's structure and ground state.", "Tm is calculated as trivalent, with its 4f electrons held in the core, so their moment and levels are left out. Its PAW file is pslibrary's, regenerated with an added f projector that was set by agreement with VASP."], "caution": "Some of these results are doubtful; see the notes after them.", "values": {"electron_phonon_coupling_lambda": 0.37, "lambda_by_the_element_that_moves": {"Tm": 0.14, "Ni": 0.14, "Ga": 0.09}, "three_lowest_branches_share_of_lambda_percent": 4, "most_strongly_coupled_share_of_the_zone_that_gives_half_of_lambda_percent": 46, "superconducting_temperature_without_4f_moments_K": 0.15, "superconducting_temperature_at_other_mu_star_without_4f_moments_K": {"0.10": 0.41, "0.16": 0}, "superconducting_temperature_anisotropic_without_4f_moments_K": 0.24, "superconducting_temperature_by_mcmillans_formula_without_4f_moments_K": 0.17, "superconducting_temperature_by_allen_and_dynes_formula_without_4f_moments_K": 0.17, "superconducting_gap_without_4f_moments_meV": 0.022, "london_penetration_depth_without_4f_moments_nm": 100, "coherence_length_without_4f_moments_nm": 1600, "sommerfeld_coefficient_with_phonon_enhancement_mJ_per_K2_per_mol_of_formula_units": 19, "states_of_both_spins_at_fermi_level_per_eV_per_atom": 0.55, "plasma_energy_eV": 2.2, "root_mean_square_fermi_speed_1e6_m_per_s": 0.23, "coupling_weighted_logarithmic_mean_phonon_energy_meV": 15, "coupling_weighted_root_mean_square_phonon_energy_meV": 16, "lambda_times_mean_square_phonon_energy_meV2": 100, "phonon_energy_below_which_half_of_lambda_lies_meV": 15, "highest_phonon_energy_meV": 35}, "structure": {"cell": {"a": 8.746}, "sites": [["Tm", "12e", 0.2932, 0, 0], ["Ni", "24h", 0, 0.3366, 0.3366], ["Ga", "8c", 0.25, 0.25, 0.25]], "relaxed_in": "r²SCAN", "starting_structure": "a calculated one from the Materials Project"}, "ground_state": {"method": "r²SCAN", "program": "our DFT code", "energy_above_hull_meV_per_atom": 0, "magnetic_order_without_4f_moments": "none"}, "notes_on_the_results": {"notes": ["The anisotropic transition temperature is from equations that let the gap vary over the Fermi surface, and follow the density of states away from the Fermi level. At a quarter of that temperature, the middle 90% of the states at the Fermi level have gaps of 0.014 to 0.042 meV, a spread of 88% of their mean. With a transition under 1 K, that spread is unsure, and isn't among the values.", "With an eighth of the points on the mesh for the Fermi surface, λ comes out 1% lower, and the transition within 0.1 K. The density of states on the mesh for the Fermi surface is 3% below the converged one, so λ is probably about as much too low. The figure that is given for the states at the Fermi level is the converged one, and not the mesh's. The phonons' own mesh wasn't refined."]}, "run_times": {"this_property": ["Our DFT code, r²SCAN single point, 2 runs (22 atoms): 9 s (3×3×3 k-mesh) and 41 s (7×7×7 k-mesh) on 4 vCPUs (Intel Xeon).", "Our DFT code, r²SCAN relaxation (22 atoms, 5×5×5 k-mesh, 2 steps): 9 s on 16 vCPUs (Intel Xeon).", "Our DFT code, r²SCAN DFPT electron–phonon coupling with its ground state, Boltzmann resistivity and Eliashberg equations (22 atoms, 4×4×4 k-mesh, 2×2×2 q-mesh, 12×12×12 fine k- and q-mesh): 36 min on 60 vCPUs (Intel Xeon).", "Together these used 36 vCPU-hours."]}}